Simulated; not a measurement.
{"formula": "C13H12N2O4S2", "space_group": "P-1", "property": "relaxed structure and formation energy", "method": {"name": "r²SCAN+rVV10", "program": "dft", "known_error": "On molecular and organic crystals with hydrogen in our tests, none with a Hubbard U, it put 14 formation energies 0.1 eV per atom below their measured enthalpies, and made volumes 5% too small, on average. Its competing phases and elements may have used any of our builds. Put on one zero, their energies agreed within 0.13 meV per atom in nine of ten, but about one magnetic run in fifty ended in another state."}, "notes": ["The hull is built from a list of measured and predicted phases of these elements, in the same method. Most of those were relaxed by a learned potential and then loosely by DFT, which in a few left the potential's cell as it was.", "The formation energy leaves out zero-point energy, which matters with so much hydrogen.", "The cohesive energy is relative to free atoms, and not to free molecules.", "An organic compound can lie far above the hull and still keep, since its bonds change only over high barriers.", "The groups are judged by their atoms' distances, and leave out bonds to metals.", "A label such as C1 counts that element's sites, in the structure's order.", "The formation energy is relative to graphite, H₂ molecules, O₂ molecules, N₂ molecules and orthorhombic S₈.", "Our list of phases has no other structure of this formula, so none was compared."], "caution": "Some of these results are doubtful; see the notes after them.", "values": {"formation_energy_eV_per_atom": -0.152, "energy_above_hull_meV_per_atom": 317, "cohesive_energy_eV_per_atom": 4.86, "band_gap_eV": 2.0, "gap_is_direct": false, "least_direct_gap_eV": 2.06, "density_g_per_cm3": 1.54, "volume_Å3_per_atom": 10.62, "magnetic_order": "none", "covalent_groups_of_non_metals_per_formula_unit": {"C13H12N2O4S2": 1}, "dimensions_of_bonding": 0, "is_polar": false, "nearest_neighbours_Å": {"C–H": 1.08, "C–O": 1.21, "C–N": 1.28, "O–N": 1.36, "C–C": 1.39, "C–S": 1.73}, "neighbours": {"C1, C4, C5 and C8": "1 H at 1.08 Å and 2 C at 1.39 to 1.40 Å (C–C–C 118 to 121°)", "C2 and C10": "3 H at 1.09 Å and 1 O at 1.44 to 1.45 Å", "C3": "2 C at 1.39 and 1.41 Å (122° apart) and 1 S at 1.74 Å", "C6": "1 N at 1.30 Å and 2 S at 1.73 and 1.76 Å", "C7 and C12": "1 N at 1.28 to 1.38 Å and 2 C at 1.40 to 1.50 Å", "C9": "1 O at 1.22 Å and 2 C at 1.48 and 1.51 Å", "C11": "2 H at 1.09 Å (108° apart), 1 C at 1.51 Å and 1 S at 1.80 Å (C–C–S 112°)", "C13": "2 O at 1.21 and 1.33 Å (125° apart) and 1 C at 1.50 Å", "H1, H2, H3, H4, H5, H6, H7, H8, H9, H10, H11 and H12": "1 C at 1.08 to 1.09 Å", "O1": "1 N at 1.36 Å and 1 C at 1.44 Å (N–O–C 110°)", "O2 and O4": "1 C at 1.21 to 1.22 Å", "O3": "2 C at 1.33 and 1.45 Å (115° apart)", "N1": "2 C at 1.30 and 1.38 Å (111° apart)", "N2": "1 C at 1.28 Å and 1 O at 1.36 Å (C–N–O 113°)", "S1 and S2": "2 C at 1.73 to 1.80 Å (89 to 98° apart)"}, "lowest_mixture_of_other_formulas": [{"formula": "C", "share_of_atoms": 0.379}, {"formula": "(NH4)2CO3·H2O", "space_group": "Pnma", "share_of_atoms": 0.258, "formation_energy_eV_per_atom": -0.855, "structure_is_from": "OQMD"}, {"formula": "(NH4)2S5", "space_group": "P2_1/c", "share_of_atoms": 0.171, "formation_energy_eV_per_atom": -0.3, "structure_is_from": "the Materials Project"}, {"formula": "H2O", "space_group": "R-3", "share_of_atoms": 0.136, "formation_energy_eV_per_atom": -1.067, "structure_is_from": "the Materials Project"}, {"formula": "(NH4)2SO4", "space_group": "Pna2_1", "share_of_atoms": 0.057, "formation_energy_eV_per_atom": -0.92, "structure_is_from": "the Materials Project"}], "energy_above_that_mixture_meV_per_atom": 317}, "structure": {"cell": {"a": 7.822, "b": 9.981, "c": 10.546, "alpha": 75.89, "beta": 65.3, "gamma": 70.72}, "sites": [["C", "2i", -0.012, 0.0599, 0.226], ["C", "2i", 0.0313, 0.3195, 0.4483], ["C", "2i", 0.008, 0.8307, 0.1831], ["C", "2i", 0.0907, 0.0564, 0.7362], ["C", "2i", 0.1617, 0.0634, 0.1104], ["C", "2i", 0.1617, 0.6215, 0.0566], ["C", "2i", 0.182, 0.8336, 0.0648], ["C", "2i", 0.2594, 0.9513, 0.0295], ["C", "2i", 0.3672, 0.574, 0.7356], ["C", "2i", 0.3915, 0.9488, 0.3668], ["C", "2i", 0.4314, 0.4729, 0.8492], ["C", "2i", 0.4881, 0.3555, 0.3778], ["C", "2i", 0.4595, 0.7254, 0.4977], ["H", "2i", 0.0395, 0.5672, 0.5678], ["H", "2i", 0.087, 0.8497, 0.7143], ["H", "2i", 0.068, 0.2701, 0.3557], ["H", "2i", 0.0615, 0.7329, 0.4576], ["H", "2i", 0.2246, 0.0591, 0.6464], ["H", "2i", 0.2191, 0.156, 0.0837], ["H", "2i", 0.2437, 0.9495, 0.3842], ["H", "2i", 0.4018, 0.0556, 0.3637], ["H", "2i", 0.3939, 0.9524, 0.9396], ["H", "2i", 0.4921, 0.9033, 0.27], ["H", "2i", 0.5027, 0.3672, 0.8134], ["H", "2i", 0.4645, 0.4919, 0.1321], ["O", "2i", 0.2055, 0.3009, 0.4735], ["O", "2i", 0.2054, 0.5998, 0.7331], ["O", "2i", 0.4447, 0.8648, 0.4838], ["O", "2i", 0.432, 0.6694, 0.4212], ["N", "2i", 0.2642, 0.7144, 0.9953], ["N", "2i", 0.3266, 0.3708, 0.3644], ["S", "2i", 0.0509, 0.3282, 0.7968], ["S", "2i", 0.2285, 0.4515, 1.0095]], "relaxed_in": "r²SCAN+rVV10", "before_relaxation": {"source": "a measured one from the Crystallography Open Database", "space_group": "P-1", "cell": {"a": 8.019, "b": 10.037, "c": 10.662, "alpha": 76.44, "beta": 68, "gamma": 74.96}, "sites": [["C", "2i", 0.011, 0.0581, 0.2102], ["C", "2i", 0.0304, 0.3219, 0.4528], ["C", "2i", 0.0336, 0.8321, 0.1686], ["C", "2i", 0.0617, 0.0593, 0.7549], ["C", "2i", 0.1736, 0.0698, 0.1028], ["C", "2i", 0.1749, 0.6319, 0.0482], ["C", "2i", 0.1971, 0.8417, 0.0593], ["C", "2i", 0.2699, 0.9619, 0.0259], ["C", "2i", 0.3723, 0.5873, 0.7308], ["C", "2i", 0.3793, 0.9462, 0.3783], ["C", "2i", 0.4229, 0.4914, 0.8483], ["C", "2i", 0.4782, 0.3515, 0.3831], ["C", "2i", 0.4784, 0.7262, 0.4903], ["H", "2i", 0.0204, 0.5805, 0.5631], ["H", "2i", 0.0497, 0.868, 0.7407], ["H", "2i", 0.0546, 0.2809, 0.3734], ["H", "2i", 0.0552, 0.7235, 0.4697], ["H", "2i", 0.1707, 0.067, 0.6829], ["H", "2i", 0.2197, 0.1514, 0.0815], ["H", "2i", 0.2785, 0.9172, 0.3713], ["H", "2i", 0.3446, 0.0424, 0.391], ["H", "2i", 0.3794, 0.9702, 0.9545], ["H", "2i", 0.4826, 0.9354, 0.296], ["H", "2i", 0.4862, 0.4012, 0.8202], ["H", "2i", 0.4932, 0.4706, 0.1302], ["O", "2i", 0.1992, 0.3048, 0.4794], ["O", "2i", 0.2197, 0.6167, 0.7236], ["O", "2i", 0.4279, 0.8611, 0.4942], ["O", "2i", 0.4857, 0.6706, 0.4016], ["N", "2i", 0.2759, 0.7256, 0.9915], ["N", "2i", 0.3231, 0.3694, 0.3671], ["S", "2i", 0.0246, 0.328, 0.8136], ["S", "2i", 0.2276, 0.4673, 0.9999]]}}, "measured": ["Measured at an unlisted temperature: a = 8.019 Å, b = 10.037 Å, c = 10.662 Å, α = 76.44°, β = 68.00° and γ = 74.96° (Li et al., Acta Crystallographica E, 2009; COD 2220402). The relaxed volume is 7.7% smaller. In the measured cell, the relaxed fractional coordinates put the farthest atom 0.47 Å from its measured place."], "notes_on_the_results": {"notes": ["DFT reaches this structure both by itself and after a learned potential has taken the relaxation's first steps. No distortion of lower symmetry was looked for, except any that an order of spins or orbitals brings, so the crystal may be unstable against one.", "Its volume ends 8% smaller than in the measured structure from which it began. The calculation leaves out thermal and zero-point expansion.", "The strongest bonds, judged by their lengths, form separate C₁₃H₁₂O₄N₂S₂ groups, and the shortest contact between those is H–H at 2.32 Å. Between atoms other than H it is C–O at 2.89 Å.", "No moments survive from a start with parallel spins.", "The band gap is indirect, from the zone-boundary point k = (0.5, 0, 0.5) to the zone-boundary point k = (0, 0.5, 0). The least direct gap lies at the zone-boundary point k = (0.5, 0, 0.5). Here k is in the reciprocal axes of the conventional cell.", "In our tests on crystals of molecules, so narrow a gap in r²SCAN+rVV10 was typically 25 to 40% narrower than HSE06's, which may itself be too narrow."]}, "run_times": {"relaxation_and_ground_state": ["The learned potential PET-MAD, first guess at the structure, which DFT may not use (66 atoms): 58 s on 4 vCPUs (AMD EPYC).", "r²SCAN+rVV10 single point, 2 runs (66 atoms, 12 k-points, spin-polarised): 12 to 13 s each on 16 vCPUs (AMD EPYC).", "r²SCAN+rVV10 relaxation, 5 runs (66 atoms): from 16 s (12 k-points, 2 steps) to 65 s (60 k-points, 2 steps) on 16 vCPUs (Intel Xeon), summing to 3.5 min.", "r²SCAN+rVV10 single point with band energies, 3 runs (66 atoms, 18 k-points): from 14 s (bands at 30 k-points) to 27 s (bands at 45 k-points) on 16 vCPUs, summing to 62 s.", "Together these used 84 vCPU-minutes."]}}